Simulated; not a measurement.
{"formula": "HfNb5", "space_group": "Cmmm", "property": "plasma frequency and Fermi velocity", "method": {"name": "r²SCAN", "program": "The DFT code and BoltzTraP2 26.3.1", "known_error": "In our tests on 28 metals, its plasma frequencies missed the measured ones by 13% in the median and were mostly too high, most of all in the magnets Fe and FeSn, at 1.7 and 2.6 times the measured."}, "notes": ["BoltzTraP2 interpolated the bands from 2100 irreducible k-points. The sums over the Fermi surface are at 300 K, without spin–orbit coupling. The plasma frequency is Drude's, unscreened. All electrons are taken to have one mean free path λ, which isn't calculated. Correlations that make electrons heavier are left out."], "values": {"plasma_frequency_eV": 6.21, "rms_fermi_velocity_1e5_m_per_s": 4.26, "resistivity_times_mean_free_path_1e-16_ohm_m2": 5.87, "lowest_plasma_frequency_eV": 5.15, "highest_plasma_frequency_eV": 6.75, "resistivity_times_mean_free_path_along_best_axis_1e-16_ohm_m2": 4.93, "resistivity_times_mean_free_path_along_worst_axis_1e-16_ohm_m2": 8.45}, "structure": {"cell": {"a": 4.699, "b": 10.027, "c": 4.745}, "sites": [["Hf", "2a", 0, 0, 0], ["Nb", "2c", 0.5, 0, 0.5], ["Nb", "4i", 0, 0.3256, 0], ["Nb", "4j", 0, 0.1723, 0.5]], "relaxed_in": "r²SCAN", "starting_structure": "a calculated one from the Alexandria database"}, "ground_state": {"method": "r²SCAN", "program": "dft", "energy_above_hull_meV_per_atom": 43, "magnetic_order": "none"}, "notes_on_the_results": {"notes": ["The plasma frequency is 6.75 eV along c, 6.61 along a and 5.15 along b, with a root mean square of 6.21. On their own k-mesh, these sums have 1.52 states per eV and atom at the Fermi level.", "The resistivity times λ is 4.93 × 10⁻¹⁶ Ω m² along c, 5.27 along a and 8.45 along b, with a harmonic mean of 5.87."]}, "run_times": {"this_property": ["r²SCAN single point with band energies (6 atoms, 420 k-points, bands at 125 k-points): 13 s on 4 vCPUs (AMD EPYC).", "r²SCAN single point with band energies, 7 runs (6 atoms, 420 k-points): from 5 s (bands at 320 k-points) to 22 s (bands at 1,050 k-points) on 16 vCPUs, summing to 1.8 min.", "BoltzTraP2, band interpolation and Boltzmann transport, 4 runs (6 atoms, 8 bands): from 6 s (125 irreducible k-points) to 33 s (2,100 irreducible k-points) on 4 vCPUs (AMD EPYC), summing to 56 s.", "Together these used 33 vCPU-minutes."]}}